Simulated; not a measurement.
{"formula": "C6H4Cu2N4S2", "space_group": "P2_1/c", "property": "Seebeck coefficient against doping and temperature", "of": {"carriers": "holes"}, "method": {"name": "Boltzmann equation at a constant relaxation time, on HSE06's bands with spin–orbit coupling, as our own script fitted them to its levels and r²SCAN's", "program": "The DFT code and BoltzTraP2 26.3.1", "known_error": "In our only tests with gaps over 1 eV in r²SCAN, on three oxides and TiCoSb, whose gaps reach 2.2 eV, it fell short of all 14 measured coefficients, typically by a third. Our checks add no k-points between the lines that a note describes, so a value can occasionally be off by several times what they show, above all where many bands cross near an edge, as in a supercell."}, "notes": ["Each mass is that of one parabolic band with as many holes and the same conductivity or Seebeck coefficient.", "While one sign of carrier conducts, the coefficient depends on how the relaxation time changes with energy, and not on its length. The second set of values has scattering in proportion to the density of states, which in doped crystals missed measurements by more, nearly always falling short, and sometimes had the wrong sign.", "Doping only moves the Fermi level in the static crystal's bands, which is crude at 10²¹ per cm³. Phonon drag and polarons are left out, and whether the crystal can be so doped or so heated isn't calculated.", "The remaining notes are on the crystal's structure and ground state.", "r²SCAN+rVV10 puts Cu's and Ag's filled d levels too high, so such a compound's gap is typically 0.6 to 1.1 eV too narrow, and can close."], "caution": "Some of these results are doubtful; see the notes after them.", "structure": {"cell": {"a": 5.729, "b": 13.639, "c": 6.394, "beta": 113.13}, "sites": [["Cu", "4e", 0.1814, 0.1785, 0.1295], ["C", "4e", 0.2498, 0.5034, 0.8814], ["C", "4e", 0.3729, 0.5753, 0.0383], ["C", "4e", 0.3979, 0.6705, 0.5586], ["N", "4e", 0.1757, 0.6681, 0.4734], ["N", "4e", 0.3751, 0.0725, 0.3419], ["H", "4e", 0.0464, 0.5064, 0.7845], ["H", "4e", 0.2692, 0.6365, 0.0685], ["S", "4e", 0.29, 0.1734, 0.8188]], "relaxed_in": "r²SCAN+rVV10", "starting_structure": "a measured one from the Crystallography Open Database"}, "values": {"net_doping_per_cm3": [1e+18, 1e+19, 1e+20, 1e+21], "seebeck_coefficient_microvolt_per_K": {"300 K": [599, 402, 219, 87], "600 K": [712, 514, 320, 145], "900 K": [764, 566, 369, 180]}, "seebeck_coefficient_with_scattering_by_density_of_states_microvolt_per_K": {"300 K": [522, 325, 144, 50], "600 K": [638, 440, 249, 103], "900 K": [706, 508, 313, 142]}, "seebeck_coefficient_by_axis_microvolt_per_K": {"best conducting": {"300 K": [595, 398, 215, 85], "600 K": [710, 512, 318, 146], "900 K": [766, 568, 371, 184]}, "second": {"300 K": [633, 436, 247, 96], "600 K": [731, 533, 336, 150], "900 K": [768, 570, 372, 175]}, "third": {"300 K": [548, 351, null, 59], "600 K": [651, 453, 260, 94], "900 K": [703, 505, 308, 124]}}, "conductivity_over_relaxation_time_1e18_per_ohm_m_s": {"300 K": [0.018, 0.18, 1.7, 15], "600 K": [0.016, 0.16, 1.5, 14], "900 K": [0.014, 0.14, 1.4, 13]}, "conductivity_over_relaxation_time_by_axis_1e18_per_ohm_m_s": {"best conducting": {"300 K": [0.04, 0.39, 3.7, 31], "600 K": [0.033, 0.33, 3.3, 30], "900 K": [0.03, 0.3, 3.0, 29]}, "second": {"300 K": [0.011, 0.11, 1.1, 12], "600 K": [0.011, 0.11, 1.1, 11], "900 K": [0.011, 0.11, 1.1, 11]}, "third": {"300 K": [0.0042, 0.041, null, 1.6], "600 K": [0.0023, 0.023, 0.21, 1.4], "900 K": [0.0016, 0.016, 0.15, 1.1]}}, "undoped_seebeck_coefficient_microvolt_per_K": {"900 K": 756}, "undoped_seebeck_coefficient_with_scattering_by_density_of_states_microvolt_per_K": {"900 K": 976}, "undoped_seebeck_coefficient_by_axis_microvolt_per_K": {"best conducting": {"900 K": 638}, "second": {"900 K": 1208}, "third": {"900 K": null}}, "undoped_conductivity_over_relaxation_time_1e18_per_ohm_m_s": {"900 K": 3.5e-05}, "undoped_conductivity_over_relaxation_time_by_axis_1e18_per_ohm_m_s": {"best conducting": {"900 K": 7.9e-05}, "second": {"900 K": 2.2e-05}, "third": {"900 K": null}}, "undoped_carriers_of_each_sign_per_cm3": {"900 K": 1900000000000000.0}, "fermi_level_below_the_valence_band_top_eV": {"300 K": [-0.11, -0.05, 0.02, 0.13], "600 K": [-0.29, -0.17, -0.05, 0.11], "900 K": [-0.49, -0.31, -0.13, 0.08]}, "conductivity_mass_in_electron_masses": {"300 K": [1.6, 1.6, 1.6, 1.9], "600 K": [1.8, 1.8, 1.8, 2.0], "900 K": [2.0, 2.0, 2.0, 2.1]}, "seebeck_mass_in_electron_masses": {"300 K": [2.3, 2.3, 2.4, 3.0], "600 K": [2.7, 2.7, 2.8, 2.9], "900 K": [2.7, 2.7, 2.7, 2.7]}, "highest_power_factor_over_relaxation_time_1e10_W_per_m_K2_s": {"300 K": 11, "600 K": 30, "900 K": 44}, "doping_at_that_power_factor_per_cm3": {"300 K": 7e+20, "600 K": 1e+21, "900 K": 1e+21}, "seebeck_coefficient_at_that_power_factor_microvolt_per_K": {"300 K": 103, "600 K": 145, "900 K": 180}, "gap_of_these_bands_eV": 2.05}, "ground_state": {"method": "r²SCAN+rVV10", "program": "dft", "energy_above_hull_meV_per_atom": 268, "magnetic_order": "none"}, "notes_on_the_results": {"notes": ["The bands are r²SCAN's, corrected by a fit to HSE06's own levels at 36 k-points. Near the edges the fit misses a point that is left out of it by about 4 meV, on average.", "The bands have a gap of 2.05 eV, against a gap of 1.04 eV in r²SCAN with spin–orbit coupling.", "The sums count the calculated bands' states within 1.2 eV of the band edges, with BoltzTraP2's limit on the Fermi function's argument (fd._FD_XMAX) set to 60. For the second set, our script finds the mean squared velocity at each energy in bins of 0.005 meV, on up to eight randomly shifted k-meshes.", "BoltzTraP2 interpolated the bands from 495 k-points that symmetry leaves distinct, and misses further points near the edges by about 1 meV. The crystal's lattice planes lie up to 13.6 Å apart, so each k-point near a band edge was put on a line of 16 across the zone, at right angles to those planes. As a check, the sums were repeated with lines of half as many, and with a Fourier series that is smoother from one line to the next, each time with other random shifts. That changes the given tables of Seebeck coefficients and conductivities by 5% or less, with a coefficient's size taken as at least 86 μV/K and at most 500. Any that it changes by over 5%, or doesn't give, is null, as is an axis's coefficient wherever its conductivity is. So is any mass or power factor that rests on one, or itself changes by over 10%, or whose best doping isn't settled.", "The undoped values hang on the gap, and the coefficient above all on the assumption that electrons and holes have the same relaxation time. At 900 K they hold only for a perfect crystal, since a real one's defects can outnumber so few carriers. At 300 and 600 K so few carriers cross the gap that they aren't given.", "The values without an axis are for grains of all orientations side by side. In so low a symmetry the axes are the conductivity's principal ones, which are found anew at each doping and temperature. It can conduct under 5% as well along the third as it does at best, so the coefficient there is of little use.", "The highest power factor is sought among the dopings of 10¹⁷ to 10²¹ per cm³ that give the coefficient the carriers' own sign, and leave the Fermi level within 0.5 eV of the gap. At 600 and 900 K it is still rising at one of those limits."]}, "run_times": {"this_property": ["r²SCAN single point (36 atoms, 24 k-points): 18 s on 4 vCPUs (AMD EPYC).", "r²SCAN single point (36 atoms, 96 k-points): 13 s on 16 vCPUs (AMD EPYC).", "r²SCAN single point with band energies, 3 runs (36 atoms, 24 k-points): from 8 s (bands at 14 k-points) to 21 s (bands at 94 k-points) on 16 vCPUs (AMD EPYC), summing to 40 s.", "r²SCAN+SOC single point with band energies, 5 runs (36 atoms, 24 k-points): from 29 s (bands at 6 k-points) to 96 s (bands at 38 k-points) on 16 vCPUs (Intel Xeon), summing to 5.1 min.", "Gaussian-process model of a hybrid's correction to the bands, 3 runs: 1 to 2 s each on 4 vCPUs (AMD EPYC), summing to 4 s.", "HSE06+SOC single point with band energies, 4 runs (36 atoms, 10 k-points, light settings): from 2.4 min to 3.4 min (both of those: bands at 6 k-points) on 32 vCPUs (Intel Xeon), summing to 11 min.", "r²SCAN+SOC single point with band energies, 5 runs (36 atoms, 24 k-points): from 58 s to 4.2 min (both of those: bands at 78 k-points) on 16 vCPUs (Intel Xeon), summing to 13 min.", "BoltzTraP2, band interpolation and Boltzmann transport, 3 runs (36 atoms, 12 bands): from 6 s (275 irreducible k-points) to 16 s (495 irreducible k-points) on 4 vCPUs (AMD EPYC), summing to 33 s.", "Together these used 11 vCPU-hours."]}}